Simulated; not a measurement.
{"formula": "Ta4Rh5Sb5", "space_group": "I-4", "property": "orbital make-up of the electronic states", "method": {"name": "r²SCAN, with Löwdin's projections of the states", "program": "our DFT code", "known_error": "In our tests on 61 crystals, our DFT code and VASP agreed within 0.05 eV on a centre and 1 point on a share nine times in ten, but another choice of orbitals often changes a share by 10 to 60% of itself, and typically moves a centre by 0.1 eV, or by 0.3 for an early metal's d and 0.7 for a metal's p."}, "notes": ["Our DFT code projects the states on free atoms' orbitals, made orthogonal by Löwdin's method, and our own script averages over energy, so counts and shares are approximate.", "A shell's centre is the mean energy of the middle 80% of its filled states, over all its element's atoms, and its marks are the means around their 10% and 90% points. Its count includes its share of the bonds, so a formally empty shell has one too.", "Energies are from the valence-band top, and states are counted down to −12 eV, or −17 for Ta 5d, Sb 5s and Sb 5p. A shell may have gaps between its marks, so its centre is a mean and needn't be a level. Weight in a distant band can pull a mark far out, and the centre too.", "The shares of the highest filled and the lowest empty state are means over any states that are degenerate with them. Those within 0.3 eV can differ, since a flatter band nearby can outweigh that state.", "The rest of the states lies in shells that aren't named, such as most elements' outer s, or in no orbital, as between the atoms. Most metals' empty p shells aren't projected on, so their neighbours' counts and shares take in part of that weight.", "These states are calculated without spin–orbit coupling, which would split Sb 5p and Ta 5d."], "caution": "The crystal's structure or ground state is in some doubt; see the notes after the results.", "structure": {"cell": {"a": 9.673, "c": 6.176}, "sites": [["Ta", "8g", 0.0981, 0.1995, 0.2538], ["Rh", "2a", 0, 0, 0], ["Rh", "8g", 0.1082, 0.7142, 0.4778], ["Sb", "2c", 0, 0.5, 0.25], ["Sb", "8g", 0.0898, 0.2154, 0.7573]], "relaxed_in": "r²SCAN", "starting_structure": "a calculated one from the Open Quantum Materials Database"}, "values": {"filled_shells": {"Ta 5d": {"electrons_per_atom": 3.8, "centre_eV": -2.36, "lower_mark_eV": -5.6, "upper_mark_eV": -0.4}, "Rh 4d": {"electrons_per_atom": 8.3, "centre_eV": -3.05, "lower_mark_eV": -4.8, "upper_mark_eV": -1.3}, "Sb 5s": {"electrons_per_atom": 1.5, "centre_eV": -9.81, "lower_mark_eV": -10.6, "upper_mark_eV": -5.3}, "Sb 5p": {"electrons_per_atom": 3.5, "centre_eV": -3.27, "lower_mark_eV": -5.5, "upper_mark_eV": -0.6}}, "shares_within_0.3_eV_of_the_valence_band_top_percent": {"Ta 5d": 42, "Sb 5p": 26, "Rh 4d": 25, "Sb 5s": 1, "the rest": 6}, "shares_within_0.3_eV_of_the_conduction_band_bottom_percent": {"Ta 5d": 78, "Rh 4d": 9, "Sb 5p": 6, "Sb 5s": 3, "the rest": 4}, "shares_of_the_highest_filled_state_percent": {"Ta 5d": 41, "Sb 5p": 27, "Rh 4d": 23, "Sb 5s": 1, "the rest": 7}, "shares_of_the_lowest_empty_state_percent": {"Ta 5d": 86, "Rh 4d": 4, "Sb 5s": 4, "Sb 5p": 3, "the rest": 3}}, "ground_state": {"method": "r²SCAN", "program": "our DFT code", "energy_above_hull_meV_per_atom": 0, "magnetic_order": "none"}, "notes_on_the_results": {"notes": ["The remaining notes are on the crystal's structure and ground state.", "Without spin–orbit coupling, a narrow gap in r²SCAN of a compound of Sb, Te, Hg or Tl can be too wide as well as too narrow."]}, "run_times": {"this_property": ["Our DFT code, r²SCAN single point with density of states (14 atoms, 5×5×5 k-mesh, 11×11×11 k-mesh for the density of states): 1.8 min on 16 vCPUs (AMD EPYC)."]}}